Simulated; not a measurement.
{"formula": "Sr2CaWO6", "space_group": "P2_1/c", "property": "vacancy", "of": {"defect": "Sr vacancy", "charge": 0}, "method": {"name": "r²SCAN supercell, relaxed in a fixed cell", "program": "dft", "known_error": "In 25 pure metals the vacancy's energy was 0.3 eV from the measured one on average and up to 1.1 eV off, and five vacancies other than O's in compounds with a gap were 0.2 to 1.1 eV too low; no alloy or metallic compound was checked, and of magnetic compounds only two oxides, whose O vacancies were 0.3 and 0.9 eV too high."}, "notes": ["Those differ slightly, which adds to the error of any difference between the runs, and can by itself fail a check.", "It is in a supercell of 80 atoms that repeats every 11.5 Å.", "In the compound the chemical potential of Sr is at most its element's, and wherever it is lower, the vacancy costs less by as much.", "Only the neutral defect was calculated, though in a crystal with a gap a charged one may cost less.", "The values leave out spin–orbit coupling.", "The remaining notes are on the crystal's structure and ground state.", "In a wide-gap oxide of Ti, V, Nb, Ta, Mo or W, the gap in r²SCAN is typically 0 to 15% below the measured edge of absorption, by our tests."], "caution": "Some of these results are doubtful; see the notes after them.", "structure": {"cell": {"a": 5.759, "b": 5.876, "c": 10.026, "beta": 125.22}, "sites": [["Sr", "4e", 0.2391, 0.0426, 0.7485], ["Ca", "2a", 0, 0, 0], ["W", "2d", 0.5, 0, 0.5], ["O", "4e", 0.1918, 0.1874, 0.4602], ["O", "4e", 0.2691, 0.7325, 0.4524], ["O", "4e", 0.3557, 0.0271, 0.2733]], "relaxed_in": "r²SCAN", "starting_structure": "a measured one from the Crystallography Open Database"}, "values": {"formation_energy_with_its_atom_put_in_its_element_eV": 9.38, "the_same_with_no_atom_moved_eV": 10.66, "element_as": "fcc Sr (space group Fm-3m, ferromagnetic in r²SCAN, unlike the real metal; the moments lower that metal by about 8 meV per Sr atom)", "change_of_net_moment_muB": 2.0}, "ground_state": {"method": "r²SCAN", "program": "dft", "energy_above_hull_meV_per_atom": 0, "magnetic_order": "none"}, "notes_on_the_results": {"notes": ["Relaxing moves the nearest atoms: 8 O by up to 0.36 Å outwards. The distances that shorten by 0.4 Å or more, to under 3.6 Å, are 1 O–Sr from 3.33 to 2.88 Å and 1 O–O from 2.74 to 2.27 Å.", "The crystal's gap in r²SCAN is 3.59 eV, and the vacancy leaves 1.0 empty states in it, about 0.8 eV above the valence band, and 1.0 empty states in it, about 1.2 eV above the valence band. Its filled levels lie up to about 0.2 eV above the valence band.", "Many real oxides, nitrides and halides trap a hole on one or two anions beside a cation's vacancy, and a functional without exact exchange tends to spread it. So such a vacancy's empty levels may lie much deeper in the gap, and nothing here shows that it is a shallow acceptor.", "A learned potential (PET-OMat) gave DFT its first guess, and found no other low minimum by pushing the atoms around this vacancy. From the undistorted crystal, DFT reached the same energy. Four further starting structures for DFT had a new bond between two of the vacancy's anions. Those gave no clearly lower form. Also relaxed: the same site from a starting structure with bonded anions, 0.01 eV higher (its largest move is O's 1.87 Å and its shortest new contact is O–O at 1.49 Å); the same site from a starting structure with bonded anions, 0.22 eV higher (its largest move is O's 0.84 Å and its shortest new contact is O–O at 1.49 Å); the same site from a starting structure with bonded anions, 0.25 eV higher (its largest move is O's 1.59 Å and its shortest new contact is O–O at 1.49 Å); the same site from a starting structure with bonded anions, 0.28 eV higher."]}, "run_times": {"this_property": ["The learned potential PET-OMat, relaxations of a supercell with a vacancy (79 atoms, 1 defect position): 2.2 min on 16 vCPUs (AMD EPYC).", "r²SCAN relaxation in a fixed cell, 9 runs (6 k-points): from 31 s (79 atoms, 5 steps) to 3.1 min (79 atoms, spin-polarised, 16 steps) on 16 vCPUs (AMD EPYC), summing to 11 min.", "r²SCAN single point, 16 runs (79 atoms): from 30 s (6 k-points, spin-polarised) to 78 s (16 k-points, spin-polarised) on 16 vCPUs (AMD EPYC), summing to 11 min.", "r²SCAN single point, 2 runs (20 atoms): 7 s (24 k-points) and 26 s (64 k-points) on 4 vCPUs.", "r²SCAN single point, 4 runs (79 atoms, 6 k-points, spin-polarised): 2.2 to 2.9 min each on 16 vCPUs (AMD EPYC), summing to 11 min.", "Together these used 9.3 vCPU-hours.", "Its runs, timed or not, include those on the perfect crystal, but not any shared ones behind its element's energy."]}}